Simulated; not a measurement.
{"formula": "SnO2", "space_group": "Pbcn", "property": "Mössbauer parameters", "of": {"nucleus": "119Sn"}, "method": {"name": "r²SCAN", "program": "dft", "known_error": "In our tests its isomer shifts missed 27 measured ones by 0.12 mm/s on average, and its splittings were typically a quarter off, and too large for tin(II)."}, "notes": ["The parameters are for atoms at rest. The splitting has the sign of eQVzz, for the excited nucleus's tabulated quadrupole moment Q of −132 mb (Stone, IAEA, INDC(NDS)-0833, 2021).", "The isomer shift is against CaSnO₃ or SnO₂, from the density at the nucleus by a straight line that is fitted to measured shifts. How well it ranks similar crystals hasn't been tested.", "Spin–orbit coupling is left out, which can move the gradients at and beside Sn. In our tests it moved some heavy elements' by next to nothing, and Bi's in Bi₂Se₃ by over half.", "The remaining notes are on the crystal's structure and ground state.", "The gap of an oxide of Zn, Cd, In or tetravalent Sn in r²SCAN is often half the real one."], "values": {"sites": {"Sn": {"isomer_shift_mm_per_s": 0.05, "quadrupole_splitting_mm_per_s": 0.24, "Vzz_1e21_V_per_m2": -2.74, "asymmetry": 0.66, "Vzz_axis": "at 47° to its shortest bond (to O)"}}}, "structure": {"cell": {"a": 4.731, "b": 5.744, "c": 5.239}, "sites": [["Sn", "4c", 0, 0.165, 0.25], ["O", "8d", 0.2298, 0.1077, 0.5789]], "relaxed_in": "r²SCAN", "starting_structure": "a calculated one from the Open Quantum Materials Database"}, "ground_state": {"method": "r²SCAN", "program": "dft", "energy_above_hull_meV_per_atom": 17, "magnetic_order": "none"}, "notes_on_the_results": {"notes": ["By Löwdin's projections, Sn's valence shell holds 0.81 s and 1.43 p electrons, of which the p orbital along the axis of Vzz holds 0.48 electrons, and the two across it 0.47 each on average. These counts move charge from anions to cations, so they compare only between sites with like neighbours, and to about 0.03 electron. So small an imbalance says little about the gradient. In a few test crystals an s electron was worth about +3.6 mm/s of shift, and a p electron −0.4.", "The remaining notes are on the crystal's structure and ground state.", "The crystal lies 17 meV per atom above another structure of this formula, one from the Materials Project in space group P4_2/mnm."]}, "run_times": {"this_property": ["r²SCAN single point with electric field gradients (12 atoms, 256 k-points): 7 s on 4 vCPUs (AMD EPYC).", "r²SCAN single point (12 atoms, 256 k-points): 10 s on 4 vCPUs (AMD EPYC).", "Together these used 68 vCPU-seconds."]}}